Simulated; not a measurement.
{"formula": "ZrAu2Zn", "space_group": "Fm-3m", "property": "plasma frequency and Fermi velocity", "method": {"name": "r²SCAN", "program": "The DFT code and BoltzTraP2 26.3.1", "known_error": "In our tests on 28 metals, its plasma frequencies missed the measured ones by 13% in the median and were mostly too high, most of all in the magnets Fe and FeSn, at 1.7 and 2.6 times the measured."}, "notes": ["BoltzTraP2 interpolated the bands from 104 irreducible k-points. The sums over the Fermi surface are at 300 K, without spin–orbit coupling. The plasma frequency is Drude's, unscreened. All electrons are taken to have one mean free path λ, which isn't calculated. Correlations that make electrons heavier are left out."], "structure": {"cell": {"a": 6.577}, "sites": [["Zr", "4a", 0, 0, 0], ["Au", "8c", 0.25, 0.25, 0.25], ["Zn", "4b", 0.5, 0.5, 0.5]], "relaxed_in": "r²SCAN", "starting_structure": "a calculated one from the Materials Project"}, "values": {"plasma_frequency_eV": 5.67, "rms_fermi_velocity_1e5_m_per_s": 7.75, "resistivity_times_mean_free_path_1e-16_ohm_m2": 12.3}, "ground_state": {"method": "r²SCAN", "program": "dft", "energy_above_hull_meV_per_atom": 0, "magnetic_order": "none"}, "notes_on_the_results": {"notes": ["On their own k-mesh, these sums have 0.36 states per eV and atom at the Fermi level."]}, "run_times": {"this_property": ["r²SCAN single point with band energies, 3 runs (4 atoms, 9×9×9 k-mesh): from 7 s (bands at 45 k-points) to 11 s (bands at 320 k-points) on 4 vCPUs (AMD EPYC), summing to 26 s.", "BoltzTraP2, band interpolation and Boltzmann transport, 2 runs (4 atoms, 3 bands): 8 s (45 irreducible k-points) and 9 s (104 irreducible k-points) on 4 vCPUs (AMD EPYC).", "Together these used 2.9 vCPU-minutes."]}}